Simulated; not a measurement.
{"formula": "BaAgSbSe3", "space_group": "C2/c", "property": "Mössbauer parameters", "of": {"nucleus": "121Sb"}, "method": {"name": "r²SCAN+rVV10", "program": "dft", "known_error": "In our tests its isomer shifts missed 16 measured ones by 0.5 mm/s on average, and its quadrupole couplings missed 83 measured ones of various elements, three of them Sb's, by 10% in the median."}, "notes": ["The parameters are for atoms at rest. Velocities are for the γ ray of 37.13 keV. The coupling is eQVzz, for the ground level's tabulated quadrupole moment Q of −543 mb (Stone, IAEA, INDC(NDS)-0833, 2021).", "The isomer shift is against InSb, from the density at the nucleus by a straight line that is fitted to the measured shifts of 16 sites. In our tests that line put InSb itself at +0.47 mm/s, and not at zero. How well it ranks similar crystals hasn't been tested.", "Spin–orbit coupling is left out, which can move the gradients at and beside Sb. In our tests it moved some heavy elements' by next to nothing, and Bi's in Bi₂Se₃ by over half.", "The remaining notes are on the crystal's structure and ground state.", "r²SCAN+rVV10 puts Cu's and Ag's filled d levels too high, so such a compound's gap is typically 0.6 to 1.1 eV too narrow, and can close."], "values": {"sites": {"Sb": {"isomer_shift_mm_per_s": -3.56, "quadrupole_coupling_mm_per_s": 9.81, "Vzz_1e21_V_per_m2": -22.4, "asymmetry": 0.23, "Vzz_axis": "at 57° to its shortest bond (to Se)"}}}, "structure": {"cell": {"a": 9.806, "b": 8.183, "c": 17.863, "beta": 101.87}, "sites": [["Ag", "4e", 0, 0.0575, 0.25], ["Ag", "4e", 0, 0.6952, 0.25], ["Ba", "8f", 0.1725, 0.3762, 0.1102], ["Sb", "8f", 0.1735, 0.1509, 0.5782], ["Se", "8f", 0.0216, 0.041, 0.3969], ["Se", "8f", 0.1325, 0.4382, 0.9169], ["Se", "8f", 0.2392, 0.2758, 0.716]], "relaxed_in": "r²SCAN+rVV10", "starting_structure": "a guess, made by putting other elements into another crystal's structure, and relaxing or resizing it with learned potentials"}, "ground_state": {"method": "r²SCAN+rVV10", "program": "dft", "energy_above_hull_meV_per_atom": 6, "magnetic_order": "none"}, "notes_on_the_results": {"notes": ["By Löwdin's projections, Sb's valence shell holds 1.76 s and 2.63 p electrons, of which the p orbital along the axis of Vzz holds 1.04 electrons, and the two across it 0.79 each on average. These counts move charge from anions to cations, so they compare only between sites with like neighbours, and to about 0.03 electron. In our tests such counts followed large changes of a gradient, but not always those of about 10%. In a few test crystals an s electron was worth about −19 mm/s of shift, and a p electron +1."]}, "run_times": {"this_property": ["r²SCAN+rVV10 single point with electric field gradients (24 atoms, 64 k-points): 25 s on 16 vCPUs (AMD EPYC).", "r²SCAN+rVV10 single point (24 atoms, 64 k-points): 41 s on 16 vCPUs (AMD EPYC).", "Together these used 18 vCPU-minutes."]}}